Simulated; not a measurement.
{"formula": "Cu2ScInO4", "space_group": "P-3m1", "property": "phonon spectrum", "method": {"name": "harmonic phonons by finite displacements in r²SCAN", "program": "The DFT code for the forces and phonopy 4.13 for the interpolation, with our own scripts for the force constants and sums", "known_error": "In our tests of r²SCAN on insulators without moments, the highest optical frequency at Γ, without any longitudinal shift, was typically 1.3% from the measured one (91 crystals) and the entropy at 298 K 1.2% (62), with nine in ten within about 6 and 4%, but one soft polar mode was 30% too low."}, "notes": ["The force constants are from frozen waves at 8 distinct wavevectors, on a superlattice that is at least 13 Å across.", "The LO–TO splitting is from Born charges and ε∞ found by perturbation theory with r²SCAN.", "The sums over the modes are given whether or not the crystal survives to each temperature, and leave out anharmonicity and thermal expansion.", "An instability between the calculated wavevectors could be missed, as could a weak one to a uniform strain.", "The Debye temperature is that of a Debye spectrum with the same mean frequency, and can lie far from the usual one, which rests on the sound waves.", "The dispersion's lines are in the reciprocal axes of the conventional cell, and run from Γ up to the wave that doubles the primitive cell. A point with * is interpolated, which is least sure for the lowest branches, and can make a real mode imaginary. At ζ = 0 the longitudinal modes have their shift for that direction.", "The remaining notes are on the crystal's structure and ground state.", "r²SCAN binds monovalent Cu in oxides too weakly against divalent Cu and the metal, by about 0.1 eV for each Cu atom in our test against measurement. So it makes Cu₂O unstable against CuO and Cu, though the real one is stable.", "r²SCAN puts Cu's and Ag's filled d levels too high, so such a compound's gap is typically 0.8 to 1.5 eV too narrow, and can close."], "structure": {"cell": {"a": 3.26, "c": 11.46}, "sites": [["Cu", "2d", "1/3", "2/3", 0.2455], ["Sc", "1a", 0, 0, 0], ["In", "1b", 0, 0, 0.5], ["O", "2d", "1/3", "2/3", 0.0871], ["O", "2d", "1/3", "2/3", 0.4056]], "relaxed_in": "r²SCAN", "starting_structure": "a calculated one from the Open Quantum Materials Database"}, "values": {"has_imaginary_modes": false, "highest_frequency_cm-1": 737, "optical_frequencies_at_gamma_cm-1": [45, 45, 107, 107, 133, 133, 210, 231, 321, 327, 327, 360, 360, 378, 378, 398, 398, 622, 683, 687, 737], "frequencies_at_zone_boundary_cm-1": {"A": [24, 24, 31, 31, 107, 119, 119, 125, 125, 130, 273, 325, 325, 334, 368, 368, 370, 370, 399, 399, 680, 685, 736, 736], "M": [52, 71, 95, 95, 102, 136, 138, 197, 205, 205, 282, 339, 352, 366, 370, 428, 429, 450, 476, 486, 603, 618, 649, 658], "L": [54, 63, 95, 95, 109, 136, 137, 194, 205, 208, 283, 343, 350, 358, 375, 428, 432, 444, 479, 487, 601, 619, 648, 659]}, "dispersion_cm-1": {"(ζ, 0, 0)": {"ζ = 0": [0, 0, 0, 45, 45, 107, 107, 133, 136, 210, 231, 321, 327, 347, 360, 360, 378, 398, 398, 516, 622, 683, 687, 737], "ζ = 1/8*": [29, 45, 75, 78, 100, 106, 107, 138, 162, 203, 236, 308, 329, 357, 370, 385, 396, 399, 407, 518, 621, 653, 674, 726], "ζ = 1/4": [61, 76, 82, 88, 102, 114, 162, 162, 182, 225, 268, 282, 334, 355, 377, 386, 411, 414, 465, 518, 605, 630, 655, 703], "ζ = 3/8*": [60, 77, 90, 92, 98, 130, 151, 190, 193, 228, 264, 338, 342, 358, 379, 392, 423, 438, 479, 506, 597, 630, 640, 676], "ζ = 1/2": [52, 71, 95, 95, 102, 136, 138, 197, 205, 205, 282, 339, 352, 366, 370, 428, 429, 450, 476, 486, 603, 618, 649, 658]}, "(ζ, ζ, 0)": {"ζ = 0": [0, 0, 0, 45, 45, 107, 107, 133, 136, 210, 231, 321, 327, 347, 360, 360, 378, 398, 398, 516, 622, 683, 687, 737], "ζ = 1/6*": [68, 80, 86, 86, 101, 130, 169, 170, 190, 232, 257, 295, 344, 373, 375, 381, 397, 432, 471, 516, 598, 631, 648, 694], "ζ = 1/4": [58, 78, 87, 93, 99, 140, 173, 184, 216, 255, 265, 344, 358, 379, 383, 399, 410, 441, 478, 503, 597, 623, 639, 665], "ζ = 1/3*": [57, 81, 81, 85, 106, 134, 182, 182, 238, 238, 336, 340, 340, 384, 384, 420, 423, 423, 478, 501, 607, 607, 648, 648], "ζ = 1/2": [52, 71, 95, 95, 102, 136, 138, 197, 205, 205, 282, 339, 352, 366, 370, 428, 429, 450, 476, 486, 603, 618, 649, 658]}, "(0, 0, ζ)": {"ζ = 0": [0, 0, 0, 45, 45, 107, 107, 133, 133, 211, 231, 327, 327, 342, 360, 360, 378, 378, 398, 398, 682, 683, 734, 737], "ζ = 1/8*": [7, 7, 30, 43, 43, 108, 108, 133, 133, 196, 243, 327, 327, 341, 361, 361, 378, 378, 399, 399, 681, 683, 734, 737], "ζ = 1/4*": [14, 14, 40, 40, 59, 111, 111, 130, 130, 173, 258, 326, 326, 338, 363, 363, 376, 376, 399, 399, 680, 684, 735, 737], "ζ = 3/8*": [20, 20, 35, 35, 87, 116, 116, 127, 127, 148, 269, 326, 326, 335, 366, 366, 373, 373, 399, 399, 680, 685, 735, 736], "ζ = 1/2": [24, 24, 31, 31, 107, 119, 119, 125, 125, 130, 273, 325, 325, 334, 368, 368, 370, 370, 399, 399, 680, 685, 736, 736]}}, "density_of_states": {"bin_width_cm-1": 40, "percent_of_modes": [0, 9, 13, 7, 6, 5, 5, 2, 7, 12, 7, 4, 5, 0, 1, 7, 7, 2, 0]}, "mean_frequency_cm-1": 323, "mean_frequency_by_element_cm-1": {"Cu": 158, "Sc": 261, "In": 177, "O": 457}, "debye_temperature_of_the_mean_frequency_K": 619, "widest_gap_cm-1": 75, "branch_groups": [{"branches": 20, "range_cm-1": [0, 519], "kinetic_energy_percent": {"O": 42, "Cu": 28, "In": 15, "Sc": 15}}, {"branches": 4, "range_cm-1": [594, 737], "kinetic_energy_percent": {"O": 90}}], "zero_point_energy_meV_per_atom": 60.0, "vibrational_free_energy_meV_per_atom": {"50 K": 60, "100 K": 57, "200 K": 46, "298 K": 26, "600 K": -71, "1000 K": -257}, "vibrational_entropy_J_per_K_mol_atoms": {"50 K": 2.3, "100 K": 6.9, "200 K": 15.6, "298 K": 22.8, "600 K": 38.1, "1000 K": 50.3}, "isochoric_heat_capacity_J_per_K_mol_atoms": {"50 K": 4.4, "100 K": 9.2, "200 K": 16.1, "298 K": 19.8, "600 K": 23.4, "1000 K": 24.4}, "isochoric_specific_heat_at_298_K_J_per_g_K": 0.451, "mean_on_site_force_constant_N_per_m": {"Cu": 173, "Sc": 218, "In": 280, "O": 217}, "rms_displacement_along_one_axis_at_298_K_Å": {"Cu": 0.115, "Sc": 0.076, "In": 0.074, "O": 0.079}, "rms_displacement_along_one_axis_at_0_K_Å": {"Cu": 0.051, "Sc": 0.043, "In": 0.034, "O": 0.053}, "rms_displacement_by_axis_at_298_K_Å": {"Cu": {"c": 0.067, "perpendicular to c": 0.133}, "Sc": {"c": 0.092, "perpendicular to c": 0.066}, "In": {"c": 0.089, "perpendicular to c": 0.065}, "O": {"c": 0.071, "perpendicular to c": 0.082}}}, "ground_state": {"method": "r²SCAN", "program": "dft", "energy_above_hull_meV_per_atom": 19, "magnetic_order": "none"}, "notes_on_the_results": {"notes": ["The optical frequencies at Γ are without the shift of the longitudinal modes, which takes none above the highest.", "The zone's boundary is listed only where a wave doubles the cell. The softest mode there has 63% of its kinetic energy on In, 19% on Cu and 17% on O, and moves the atoms mostly perpendicular to c."]}, "run_times": {"this_property": ["r²SCAN single point, 11 runs (8 atoms, 288 k-points): 10 to 29 s each on 4 vCPUs (AMD EPYC), summing to 4.5 min.", "r²SCAN single point, 51 runs: from 10 s (16 atoms, 144 k-points) to 55 s (32 atoms, 72 k-points) on 16 vCPUs (AMD EPYC), summing to 26 min.", "r²SCAN DFPT permittivity and Born charges with their ground state (8 atoms, 192 k-points, further k-points of its own for the field's response): 17 s on 16 vCPUs (AMD EPYC).", "phonopy, phonon spectrum and thermal properties from given force constants (8 atoms): 4 s on 4 vCPUs (AMD EPYC).", "phonopy, phonon density of states from given force constants (8 atoms): 3 s on 4 vCPUs (AMD EPYC).", "phonopy, phonon dispersion from given force constants (8 atoms): 2 s on 4 vCPUs (AMD EPYC).", "Together these used 7.4 vCPU-hours."]}}